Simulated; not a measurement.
{"formula": "KHg5Br11", "space_group": "C2/m", "property": "relaxed structure and formation energy", "method": {"name": "r²SCAN+rVV10", "program": "dft", "known_error": "On crystals of molecules or chains in our tests, it missed measured formation enthalpies by 0.07 eV per atom and volumes by 3% on average. Its competing phases and elements may have used any of our builds. Put on one zero, their energies agreed within 0.13 meV per atom in nine of ten, but about one magnetic run in fifty ended in another state."}, "notes": ["A learned potential took the relaxation's first steps, and DFT finished it. No distortion of lower symmetry was looked for, except any that an order of spins or orbitals brings, so the crystal may be unstable against one.", "The values with spin–orbit coupling rest on a further run, with no atom moved. All the others leave it out.", "The hull is built from a list of measured and predicted phases of these elements, in the same method. Most of those were relaxed by a learned potential and then loosely by DFT, which in a few left the potential's cell as it was.", "A label such as Hg1 counts that element's sites, in the structure's order.", "The formation energy is relative to bcc K, solid Hg and solid Br₂.", "Our list of phases has no other structure of this formula, so none was compared.", "The relaxed crystal is itself among the listed phases, one from the Materials Project.", "The gap of a halide in r²SCAN+rVV10 is typically 25 to 35% too narrow, by our tests."], "structure": {"cell": {"a": 12.037, "b": 14.808, "c": 6.736, "beta": 117.78}, "sites": [["K", "2a", 0, 0, 0], ["Hg", "2b", 0, 0.5, 0], ["Hg", "8j", 0.1855, 0.167, 0.6842], ["Br", "2c", 0, 0, 0.5], ["Br", "4i", 0.3528, 0, 0.5961], ["Br", "8j", 0.0756, 0.2208, 0.2915], ["Br", "8j", 0.2046, 0.3771, 0.9176]], "relaxed_in": "r²SCAN+rVV10", "before_relaxation": {"source": "a calculated one from the Materials Project", "space_group": "C2/m", "cell": {"a": 12.896, "b": 15.679, "c": 6.991, "beta": 118.73}, "sites": [["K", "2a", 0, 0, 0], ["Hg", "2b", 0, 0.5, 0], ["Hg", "8j", 0.181, 0.1655, 0.6838], ["Br", "2c", 0, 0, 0.5], ["Br", "4i", 0.3522, 0, 0.6098], ["Br", "8j", 0.0781, 0.218, 0.3014], ["Br", "8j", 0.2063, 0.3754, 0.927]]}}, "values": {"formation_energy_eV_per_atom": -0.711, "energy_above_hull_meV_per_atom": 6, "cohesive_energy_eV_per_atom": 1.94, "band_gap_eV": 2.45, "gap_is_direct": false, "least_direct_gap_eV": 2.59, "density_g_per_cm3": 6.01, "volume_Å3_per_atom": 31.24, "magnetic_order": "none", "formation_energy_with_spin_orbit_eV_per_atom": -0.706, "band_gap_with_spin_orbit_eV": 2.37, "least_direct_gap_with_spin_orbit_eV": 2.54, "dimensions_of_bonding": 1, "is_polar": false, "nearest_neighbours_Å": {"Hg–Br": 2.46, "K–Br": 3.37}, "neighbours": {"K": "10 Br (2 at 3.37, 4 at 3.70 and 4 at 3.80 Å) [2 more Br at 4.27 Å]", "Hg1": "6 Br (2 at 2.46 and 4 at 3.31 Å, the nearest two 180° apart)", "Hg2": "7 Br (2 at 2.46 to 2.47 and 5 at 3.17 to 3.45 Å, the nearest two 177° apart)", "Br1": "4 Hg at 3.17 Å and 2 K at 3.37 Å", "Br2": "3 Hg (1 at 2.46 and 2 at 3.41 Å)", "Br3": "3 Hg (1 at 2.47, 1 at 3.26 and 1 at 3.32 Å) and 1 K at 3.70 Å", "Br4": "3 Hg (1 at 2.46, 1 at 3.31 and 1 at 3.45 Å) and 1 K at 3.80 Å"}, "shortest_distances_of_other_pairs_Å": {"Hg–Hg": 3.97}, "lowest_mixture_of_other_formulas": [{"formula": "HgBr2", "space_group": "Cmc2_1", "share_of_atoms": 0.706, "formation_energy_eV_per_atom": -0.542, "structure_is_from": "the Materials Project"}, {"formula": "KHgBr3", "space_group": "Pnma", "share_of_atoms": 0.294, "formation_energy_eV_per_atom": -1.136, "structure_is_by_analogy": true}], "energy_above_that_mixture_meV_per_atom": 6}, "notes_on_the_results": {"notes": ["Through its 6 Br, Hg1 shares edges with 4 Hg, and corners with 4 Hg (Hg–Br–Hg 133°). Through its 7 Br, Hg2 shares a face with 1 Hg, edges with 4 Hg, and corners with 4 Hg. That count leaves out K.", "The strongest bonds, judged by their lengths, form chains and separate HgBr₂ groups, and the shortest contact between those is Hg–Br at 3.26 Å. That joins two of one kind of part, and not parts of different kinds.", "No moments survive from a start with parallel spins.", "The band gap is indirect, from the zone-boundary point k = (1, 0, −0.5) to Γ. The least direct gap lies at Γ. Here k is in the reciprocal axes of the conventional cell."]}, "run_times": {"relaxation_and_ground_state": ["r²SCAN+rVV10 single point (17 atoms, 24 k-points, spin-polarised): 14 s on 16 vCPUs (Intel Xeon).", "r²SCAN+rVV10 single point (17 atoms, 12 k-points): 17 s on 4 vCPUs (Intel Xeon).", "r²SCAN+rVV10 relaxation, 2 runs (17 atoms): 18 s (72 k-points, 2 steps) and 21 s (24 k-points, 7 steps) on 16 vCPUs (Intel Xeon).", "r²SCAN+rVV10 single point with band energies, 3 runs (17 atoms, 24 k-points): from 5 s (bands at 20 k-points) to 36 s (bands at 51 k-points) on 16 vCPUs, summing to 51 s.", "r²SCAN+rVV10+SOC single point with band energies (17 atoms, 12 k-points, bands at 10 k-points): 19 s on 16 vCPUs (Intel Xeon).", "Together these used 34 vCPU-minutes."]}}